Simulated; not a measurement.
{"formula": "AgAuZnGa", "space_group": "F-43m", "property": "Bader charges", "method": {"name": "r²SCAN, with Bader's analysis of the density", "program": "our DFT code", "known_error": "In our tests on over 100 crystals, our DFT code's and VASP's mean charges of an element differed by 0.01 e in the median, and by about 0.3 e at most, in perchlorates, where our DFT code's match a calculation with all the electrons."}, "notes": ["A Bader charge is not an oxidation state: in a salt it's usually smaller, and in an alloy it also counts how the atoms share the space.", "Our own script averages the atoms' charges, and gives any maximum of the density on a bond between two like atoms of a non-metal or metalloid to those atoms.", "Electrons between the atoms, as in an electride, count as an atom's unless the density has a maximum there.", "The values leave out spin–orbit coupling."], "values": {"mean_charges_e": {"Ag": -0.1, "Au": -0.83, "Zn": 0.5, "Ga": 0.43}, "mean_basin_volumes_Å3": {"Ag": 17.0, "Au": 21.2, "Zn": 12.3, "Ga": 13.9}}, "structure": {"cell": {"a": 6.365}, "sites": [["Ag", "4a", 0, 0, 0], ["Au", "4b", 0.5, 0.5, 0.5], ["Zn", "4c", 0.25, 0.25, 0.25], ["Ga", "4d", 0.75, 0.75, 0.75]], "relaxed_in": "r²SCAN", "starting_structure": "a calculated one from the Alexandria database"}, "ground_state": {"method": "r²SCAN", "program": "our DFT code", "energy_above_hull_meV_per_atom": 96, "magnetic_order": "none"}, "run_times": {"this_property": ["Our DFT code, r²SCAN single point with Bader charges (4 atoms, 15×15×15 k-mesh): 21 s on 4 vCPUs (Intel Xeon)."]}}